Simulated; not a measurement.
{"formula": "KRu2P2", "space_group": "I4/mmm", "property": "orbital make-up of the electronic states", "method": {"name": "r²SCAN, with Löwdin's projections of the states", "program": "our DFT code", "known_error": "In our tests on 61 crystals, our DFT code and VASP agreed within 0.05 eV on a centre and 1 point on a share nine times in ten, but another choice of orbitals often changes a share by 10 to 60% of itself, and typically moves a centre by 0.1 eV, or by 0.3 for an early metal's d and 0.7 for a metal's p."}, "notes": ["Our DFT code projects the states on free atoms' orbitals, made orthogonal by Löwdin's method, and our own script averages over energy, so counts and shares are approximate.", "A shell's centre is the mean energy of the middle 80% of its filled states, over all its element's atoms, and its marks are the means around their 10% and 90% points. Its count includes its share of the bonds, so a formally empty shell has one too.", "Energies are from the Fermi level, and states are counted down to −12 eV, or −17 for K 3p and P 3p. A shell may have gaps between its marks, so its centre is a mean and needn't be a level. Weight in a distant band can pull a mark far out, and the centre too.", "Densities of states are of both spins, and are converged to about 5%, except beside narrow peaks and in dips. Those at the Fermi level are averaged over about 0.1 eV, so beside a steep edge they take in its tail.", "The empty d shell of K isn't projected on, though those of Ca, Sr and Ba are. So the other atoms' figures take in part of that weight, and can read up to about a fifth higher than they would beside one of those three.", "The rest of the states lies in shells that aren't named, such as most elements' outer s, or in no orbital, as between the atoms. Most metals' empty p shells aren't projected on, so their neighbours' counts and shares take in part of that weight."], "values": {"filled_shells": {"K 3p": {"electrons_per_atom": 6.0, "centre_eV": -14.55, "lower_mark_eV": -14.7, "upper_mark_eV": -14.5}, "Ru 4d": {"electrons_per_atom": 7.5, "centre_eV": -2.75, "lower_mark_eV": -5.9, "upper_mark_eV": -0.7}, "P 3p": {"electrons_per_atom": 3.5, "centre_eV": -4.05, "lower_mark_eV": -5.6, "upper_mark_eV": -1.5}}, "states_at_the_fermi_level_per_eV_per_atom": 0.43, "mean_states_per_eV_per_atom_in_ranges_from_the_fermi_level": {"−1.5 to 0 eV": 0.83, "−0.3 to 0 eV": 0.41, "0 to 0.3 eV": 0.39, "0 to 1.5 eV": 0.25}, "shares_at_the_fermi_level_percent": {"Ru 4d": 58, "P 3p": 30, "the rest": 12}, "states_at_the_fermi_level_per_eV_per_atom_of_its_element": {"Ru 4d": 0.62, "P 3p": 0.33}}, "structure": {"cell": {"a": 4.02, "c": 12.522}, "sites": [["K", "2a", 0, 0, 0], ["Ru", "4d", 0, 0.5, 0.25], ["P", "4e", 0, 0, 0.3388]], "relaxed_in": "r²SCAN", "starting_structure": "a calculated one from the Materials Project"}, "ground_state": {"method": "r²SCAN", "program": "our DFT code", "energy_above_hull_meV_per_atom": 0, "magnetic_order": "none"}, "notes_on_the_results": {"notes": ["Within 1.5 eV of the Fermi level the density of states, per eV and atom and averaged over about 0.1 eV, is highest (1.26) at −0.80 eV. It stays above half of that from −1.78 to −0.48 eV, which reaches beyond those 1.5 eV. Within 1.5 eV of the Fermi level it is lowest (0.16) at +1.15 eV."]}, "run_times": {"this_property": ["Our DFT code, r²SCAN single point with density of states (5 atoms, 9×9×9 k-mesh, 17×17×17 k-mesh for the density of states): 32 s on 4 vCPUs (Intel Xeon)."]}}